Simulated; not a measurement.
{"formula": "C12H8Ag2N8O6", "space_group": "C2/c", "property": "spin–orbit splittings at the band edges", "method": {"name": "r²SCAN with spin–orbit coupling", "program": "dft", "known_error": "In our tests on 11 semiconductors with no atom heavier than tellurium, r²SCAN's split-off energies were typically 5% under the measured ones (in Carrier and Wei, arXiv:cond-mat/0403409), while its gaps are usually too narrow, and its spin splittings have had only one test against measurement (Sakano et al., arXiv:1205.3005)."}, "notes": ["The bands, and so the gap, were made self-consistent with spin–orbit coupling, with no atom moved.", "The crystal has an inversion, which with time reversal keeps every level twofold, so no band's spins are split.", "Coordinates of k are in the reciprocal axes of the conventional cell.", "The remaining notes are on the crystal's structure and ground state.", "r²SCAN+rVV10 puts Cu's and Ag's filled d levels too high, so such a compound's gap is typically 0.6 to 1.1 eV too narrow, and can close."], "structure": {"cell": {"a": 10.65, "b": 9.793, "c": 14.154, "beta": 92.88}, "sites": [["Ag", "8f", 0.0988, 0.0597, 0.3874], ["C", "8f", 0.0549, 0.3033, 0.0412], ["C", "8f", 0.0575, 0.3621, 0.7744], ["C", "8f", 0.1106, 0.2357, 0.7985], ["C", "8f", 0.1514, 0.3975, 0.0353], ["C", "8f", 0.1722, 0.1836, 0.1529], ["C", "8f", 0.2302, 0.2222, 0.8538], ["O", "8f", 0.1427, 0.1009, 0.5715], ["O", "8f", 0.1793, 0.3579, 0.3515], ["O", "8f", 0.2051, 0.3101, 0.5941], ["N", "8f", 0.0546, 0.1171, 0.7742], ["N", "8f", 0.0657, 0.1966, 0.1003], ["N", "8f", 0.223, 0.1831, 0.6046], ["N", "8f", 0.2411, 0.1153, 0.9129], ["H", "8f", 0.0306, 0.31, 0.5036], ["H", "8f", 0.1048, 0.4563, 0.7954], ["H", "8f", 0.1449, 0.4825, 0.9862], ["H", "8f", 0.1803, 0.0966, 0.2002]], "relaxed_in": "r²SCAN+rVV10", "starting_structure": "a measured one from the Crystallography Open Database"}, "values": {"r²SCAN_gap_without_the_coupling_eV": 1.37, "r²SCAN_gap_with_the_coupling_eV": 1.36, "valence_top_at": "Γ", "conduction_bottom_at": "zone-boundary point k = (0.5, 0.5, −0.5)", "valence_spin_splitting_meV": 0, "valence_spin_splitting_coefficient_α_eV_Å": 0, "conduction_spin_splitting_meV": 0, "conduction_spin_splitting_coefficient_α_eV_Å": 0}, "ground_state": {"method": "r²SCAN+rVV10", "program": "dft", "energy_above_hull_meV_per_atom": 487, "magnetic_order": "none"}, "notes_on_the_results": {"notes": ["Without the coupling, neither edge is a threefold level that lies clear of the other bands, so no split-off energy is given."]}, "run_times": {"this_property": ["r²SCAN single point, 2 runs (72 atoms): 8 s (16 k-points) and 21 s (50 k-points) on 16 vCPUs (AMD EPYC).", "r²SCAN single point with band energies, 3 runs (72 atoms, 16 k-points): from 15 s (bands at 22 k-points) to 27 s (bands at 36 k-points) on 16 vCPUs (AMD EPYC), summing to 58 s.", "r²SCAN+SOC single point with band energies (72 atoms, 16 k-points, with a search for the band edges over many further k-points): 36 s on 16 vCPUs (AMD EPYC).", "Together these used 33 vCPU-minutes."]}}